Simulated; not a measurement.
{"formula": "BaRhZn3", "space_group": "Pm-3m", "property": "relaxed structure and formation energy", "method": {"name": "r²SCAN", "program": "dft", "known_error": "On alloys and other crystals with few anions or none in our tests, it missed measured formation enthalpies by 0.05 eV per atom and volumes by 1.5% on average. Its competing phases and elements may have used any of our builds. Put on one zero, their energies agreed within 0.13 meV per atom in nine of ten, but about one magnetic run in fifty ended in another state."}, "notes": ["A learned potential took the relaxation's first steps, and DFT finished it. No distortion of lower symmetry was looked for, except any that an order of spins or orbitals brings, so the crystal may be unstable against one.", "The hull is built from a list of measured and predicted phases of these elements, in the same method. Most of those were relaxed by a learned potential and then loosely by DFT, which in a few left the potential's cell as it was.", "In our tests the cohesive energies of 22 transition metals missed by 0.4 eV per atom on average, and a compound carries its elements' errors in proportion.", "The states at the Fermi level are averaged over about 0.1 eV.", "The formation energy is relative to bcc Ba, fcc Rh and hcp Zn."], "caution": "Some of these results are doubtful; see the notes after them.", "values": {"formation_energy_eV_per_atom": -0.383, "energy_above_hull_meV_per_atom": 15, "cohesive_energy_eV_per_atom": 2.76, "band_gap_eV": 0.0, "states_at_fermi_level_per_eV_per_atom": 0.51, "unenhanced_sommerfeld_coefficient_mJ_per_K2_per_mol_of_atoms": 1.21, "density_g_per_cm3": 6.31, "volume_Å3_per_atom": 22.97, "magnetic_order": "none", "dimensions_of_bonding": 3, "is_polar": false, "nearest_neighbours_Å": {"Rh–Zn": 2.43, "Ba–Zn": 3.44}, "neighbours": {"Ba": "12 Zn at 3.44 Å [cuboctahedron]", "Rh": "6 Zn at 2.43 Å [octahedron]", "Zn": "2 Rh at 2.43 Å (180° apart), 4 Ba at 3.44 Å and 8 Zn at 3.44 Å"}, "lowest_mixture_of_other_formulas": [{"formula": "BaRhZn2", "space_group": "Cmcm", "share_of_atoms": 0.4, "formation_energy_eV_per_atom": -0.386, "structure_is_from": "Alexandria"}, {"formula": "BaZn5", "space_group": "Cmcm", "share_of_atoms": 0.3, "formation_energy_eV_per_atom": -0.26, "structure_is_from": "the Materials Project"}, {"formula": "BaRh2Zn3", "space_group": "Cmcm", "share_of_atoms": 0.3, "formation_energy_eV_per_atom": -0.432, "structure_is_from": "OQMD"}], "energy_above_that_mixture_meV_per_atom": -21}, "structure": {"cell": {"a": 4.861}, "sites": [["Ba", "1a", 0, 0, 0], ["Rh", "1b", 0.5, 0.5, 0.5], ["Zn", "3c", 0, 0.5, 0.5]], "relaxed_in": "r²SCAN", "before_relaxation": {"source": "a calculated one from the Open Quantum Materials Database", "space_group": "Pm-3m", "cell": {"a": 4.91}, "sites": [["Ba", "1a", 0, 0, 0], ["Rh", "1b", 0.5, 0.5, 0.5], ["Zn", "3c", 0, 0.5, 0.5]]}}, "notes_on_the_results": {"notes": ["The crystal lies 15 meV per atom above another structure of this formula, one from OQMD in space group Imma. That structure has a formation energy of −0.397 eV per atom and 22.4 Å³ per atom, and is listed with 10 atoms in its primitive cell. On its own mesh of k-points, that structure's gap is zero in r²SCAN.", "No lower state came from starting with parallel spins."]}, "run_times": {"relaxation_and_ground_state": ["The learned potential PET-MAD, first guess at the structure, which DFT may not use (5 atoms): 9 s on 4 vCPUs (Intel Xeon).", "r²SCAN single point, 5 runs (5 atoms): from 4 s (5×5×5 k-mesh, spin-polarised) to 6 s (7×7×7 k-mesh, spin-polarised, light settings) on 4 vCPUs, summing to 26 s.", "r²SCAN relaxation (5 atoms, 500 k-points, 4 steps): 6 s on 4 vCPUs (AMD EPYC).", "r²SCAN single point with band energies (5 atoms, 500 k-points, bands at 85 k-points): 8 s on 4 vCPUs (Intel Xeon).", "Together these used 3.3 vCPU-minutes."]}}